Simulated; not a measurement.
{"formula": "HoRh3Si2", "space_group": "P6/mmm", "property": "Bader charges", "method": {"name": "r²SCAN, with Bader's analysis of the density", "program": "our DFT code", "known_error": "In our tests on ten compounds of lanthanides with 4f in the core, our DFT code's charge on the lanthanide was 0.03 to 0.08 e higher than VASP's, and no other element's differed by more."}, "notes": ["A Bader charge is not an oxidation state: in a salt it's usually smaller, and in an alloy it also counts how the atoms share the space.", "Our own script averages the atoms' charges, and gives any maximum of the density on a bond between two like atoms of a non-metal or metalloid to those atoms.", "Electrons between the atoms, as in an electride, count as an atom's unless the density has a maximum there.", "The remaining notes are on the crystal's structure and ground state.", "A real form can lie above another if it is made at high pressure or temperature. DFT can also misrank two forms, as r²SCAN puts rutile above anatase, and hcp Co above bcc.", "Ho is calculated as trivalent, with its 4f electrons held in the core, so their moment and levels are left out. Its PAW file is pslibrary's, regenerated with an added f projector that was set by agreement with VASP."], "values": {"mean_charges_e": {"Ho": 1.76, "Rh": -0.98, "Si": 0.6}, "mean_basin_volumes_Å3": {"Ho": 15.9, "Rh": 18.5, "Si": 11.5}}, "structure": {"cell": {"a": 5.476, "c": 3.638}, "sites": [["Ho", "1a", 0, 0, 0], ["Rh", "3g", 0.5, 0, 0.5], ["Si", "2c", "1/3", "2/3", 0]], "relaxed_in": "r²SCAN", "starting_structure": "a calculated one from the Materials Project"}, "ground_state": {"method": "r²SCAN", "program": "our DFT code", "energy_above_hull_meV_per_atom": 54, "magnetic_order_without_4f_moments": "none"}, "notes_on_the_results": {"notes": ["The remaining notes are on the crystal's structure and ground state.", "The crystal lies 54 meV per atom above another structure of this formula, one built by analogy with a form of ErRh₃Si₂, in space group Imma."]}, "run_times": {"this_property": ["Our DFT code, r²SCAN single point with Bader charges (6 atoms, 1,134 k-points): 27 s on 4 vCPUs (AMD EPYC)."]}}